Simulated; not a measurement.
{"formula": "CdP4", "space_group": "P2_1/c", "property": "the band gap in LAK, TASK, mTASK or HLE17, semilocal stand-ins for a hybrid", "method": {"name": "a meta-GGA made for gaps, starting from the crystal as relaxed in r²SCAN", "program": "VASP 6.6.1", "settings": {"functional": "LAK"}, "run_in": "LAK", "in_general": "Each meta-GGA is self-consistent on the ground state's structure and magnetic order, without spin–orbit coupling. Against measured gaps, our mean signed errors for s–p semiconductors and for insulators over 4.5 eV were: TASK +0.1 and −0.5 eV, mTASK +0.4 and +0.5, LAK −0.2 and −2.4, HLE17 −0.3 and −1.7, and r²SCAN −0.6 and −2.5. All were low for oxides with empty d shells, and TASK averaged −0.7 in oxides and fluorides. VASP gives the levels, and our own scripts find the band edges. Any check in GPAW calls Libxc through a wrapper of our own for LAK and HLE17, and makes some of its PAW files afresh."}, "values": {"band_gap_in_LAK_in_eV": 0.88, "excess_of_the_least_direct_gap_over_the_band_gap_in_LAK_in_eV": 0.17}, "structure": {"cell": {"a": 5.29, "b": 5.176, "c": 7.662, "beta": 99.48}, "sites": [["Cd", "2a", 0, 0, 0], ["P", "4e", 0.2622, 0.2104, 0.7517], ["P", "4e", 0.3995, 0.602, 0.1002]], "relaxed_in": "r²SCAN", "starting_structure": "a measured one from the Crystallography Open Database"}, "notes_on_the_results": {"notes": ["Band gap in LAK, by VASP, on the structure that r²SCAN gave: 0.88 eV, indirect, from Γ to a point near k = (0.1, 0, −0.21). At their nearest, the two edges' k-points lie 0.19 Å⁻¹ apart. The least direct gap is 1.06 eV, at a point near k = (0.04, 0, −0.02). Here k is in the reciprocal axes of the conventional cell.", "Band gap in r²SCAN itself, by our DFT code in the ground state: 0.62 eV, indirect, from Γ to a point near k = (0.11, 0, −0.21)."]}, "run_times": {"this_calculation": ["VASP, LAK ground state and band-edge search (10 atoms, 90 k-points): 3.0 min on 16 vCPUs (AMD EPYC)."]}}